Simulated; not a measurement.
{"formula": "YMg10Ag2", "space_group": "Fmmm", "property": "electric field gradients and quadrupole couplings", "method": {"name": "r²SCAN", "program": "dft", "known_error": "In our tests on 74 crystals, 83 quadrupole couplings of various elements lay typically 10% from the measured ones, and within 25% four times in five, though small ones can be far off."}, "notes": ["The gradients are for atoms at rest. Vzz is the tensor's principal value of largest size. A coupling is the size of eQVzz/h, for the isotope's tabulated quadrupole moment Q (Stone, IAEA, INDC(NDS)-0833, 2021). A site's number counts its element's sites in the structure's order."], "caution": "Some of these results are doubtful; see the notes after them.", "structure": {"cell": {"a": 5.731, "b": 14.164, "c": 14.131}, "sites": [["Y", "4a", 0, 0, 0], ["Mg", "8d", 0.25, 0, 0.25], ["Mg", "16m", 0, 0.11, 0.3975], ["Mg", "16m", 0, 0.1793, 0.1667], ["Ag", "8e", 0.25, 0.25, 0]], "relaxed_in": "r²SCAN", "starting_structure": "a calculated one from the Alexandria database"}, "values": {"sites": {"Y": {"Vzz_1e21_V_per_m2": 0.64, "asymmetry": 0.1}, "Mg1": {"Vzz_1e21_V_per_m2": 0.62, "asymmetry": 0.62, "Vzz_axis": "along b", "isotope": "25Mg", "quadrupole_coupling_size_MHz": 2.99, "highest_NQR_line_MHz": 0.841}, "Mg2": {"Vzz_1e21_V_per_m2": 0.81, "asymmetry": 0.59, "Vzz_axis": "at 88° to its shortest bond (to Ag)", "isotope": "25Mg", "quadrupole_coupling_size_MHz": 3.88, "highest_NQR_line_MHz": 1.1}, "Mg3": {"Vzz_1e21_V_per_m2": -0.39, "asymmetry": 0.58, "Vzz_axis": "at 32° to its shortest bond (to Ag)", "isotope": "25Mg", "quadrupole_coupling_size_MHz": 1.9, "highest_NQR_line_MHz": 0.538}, "Ag": {"Vzz_1e21_V_per_m2": 4.08, "asymmetry": 0.83}}}, "ground_state": {"method": "r²SCAN", "program": "dft", "energy_above_hull_meV_per_atom": 19, "magnetic_order": "none"}, "notes_on_the_results": {"notes": ["At Y and Ag, a coarser mesh of k-points may change the gradient by up to a quarter, or by 0.04 × 10²¹ V/m² where it is small.", "Where the asymmetry is near 1, Vzz's sign and axis say little."]}, "run_times": {"this_property": ["r²SCAN single point with electric field gradients, 2 runs (13 atoms): 8 s (320 k-points) and 16 s (768 k-points) on 16 vCPUs (AMD EPYC)."]}}